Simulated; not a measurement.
{"formula": "BaPd2Ga5", "space_group": "Immm", "property": "Bader charges", "method": {"name": "r²SCAN, with Bader's analysis of the density", "program": "our DFT code", "known_error": "In our tests on over 100 crystals, our DFT code's and VASP's mean charges of an element differed by 0.01 e in the median, and by about 0.3 e at most, in perchlorates, where our DFT code's match a calculation with all the electrons."}, "notes": ["Sites are numbered by element in the order of the structure's list, and are given only where an element's atoms differ by 0.05 e or more.", "A Bader charge is not an oxidation state: in a salt it's usually smaller, and in an alloy it also counts how the atoms share the space.", "Our own script averages the atoms' charges, and gives any maximum of the density on a bond between two like atoms of a non-metal or metalloid to those atoms.", "Electrons between the atoms, as in an electride, count as an atom's unless the density has a maximum there."], "structure": {"cell": {"a": 4.248, "b": 7.213, "c": 10.318}, "sites": [["Ba", "2a", 0, 0, 0], ["Pd", "4j", 0.5, 0, 0.2681], ["Ga", "2d", 0.5, 0, 0.5], ["Ga", "8l", 0, 0.1891, 0.3472]], "relaxed_in": "r²SCAN", "starting_structure": "a calculated one from the Alexandria database"}, "values": {"mean_charges_e": {"Ba": 1.24, "Pd": -0.96, "Ga": 0.13}, "charges_of_unlike_sites_e": {"Ga1": 0.23, "Ga2": 0.11}, "mean_basin_volumes_Å3": {"Ba": 25.7, "Pd": 21.3, "Ga": 18.0}}, "ground_state": {"method": "r²SCAN", "program": "our DFT code", "energy_above_hull_meV_per_atom": 36, "magnetic_order": "none"}, "run_times": {"this_property": ["Our DFT code, r²SCAN single point with Bader charges (8 atoms, 576 k-points): 30 s on 4 vCPUs (AMD EPYC)."]}}